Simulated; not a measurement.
{"formula": "Sr6ZrO8", "space_group": "Fm-3m", "property": "point defect", "of": {"defect": "Li on Sr's site"}, "method": {"name": "r²SCAN supercell at one k-point, searched from several starting structures in PBEsol, corrected for its size, and set against HSE06's band edges", "program": "VASP 6.6.1, with our DFT code for the band edges and the permittivity, and pydefect 0.10.1 for the correction", "known_error": "Twenty-four acceptors' levels were 0.26 eV from measured ones on average, and mostly too deep, and localised holes were up to 0.8 eV too deep; formation energies were 0.5 eV off for Schottky and Frenkel pairs, nearly all in halides, and a like calculation of neutral oxygen vacancies was 0.8 eV off."}, "notes": ["Charges from +1 to −1 were calculated, in a supercell of 60 atoms whose images lie 10.1 Å apart. There, at one mean-value k-point, away from Γ, VASP relaxed eleven defect structures with PBEsol, and then, with r²SCAN, the best at each charge that the defect held. A relaxation stops, often at its first step in the second functional, once it is predicted to gain under 4 meV more in the first or 8 meV in the second, and that gain is counted. One that runs out of steps may have up to 50 meV left. The size correction (after Kumagai and Oba) uses a static permittivity of 13.7.", "This Li has no valence electron left to give once the defect's charge is −1, so at +1 the further holes are on the host's atoms. Only the nearest neighbours are listed, so longer bonds may be left out. HSE06 often makes so wide a gap too narrow, by a few tenths of an eV or, in the widest, by over 2 eV, so levels may lie further from one edge or both than is given, and one just inside the true gap may be missed. The edges' error also passes into the formation energies of charged states, and of those with a shallow or localised carrier.", "The remaining notes are on the crystal's structure and ground state.", "The gap in r²SCAN is typically 20 to 30% too narrow, by our tests."], "caution": "Some of these results are doubtful; see the notes after them.", "structure": {"cell": {"a": 10.145}, "sites": [["Sr", "24d", 0, 0.25, 0.25], ["Zr", "4a", 0, 0, 0], ["O", "8c", 0.25, 0.25, 0.25], ["O", "24e", 0.211, 0, 0]], "relaxed_in": "r²SCAN", "starting_structure": "a calculated one from the Alexandria database"}, "values": {"host_band_gap_eV": 5.3, "stable_charges": [1, 0, -1], "transition_levels": [{"charges": "+1/0", "above_valence_band_eV": null, "below_conduction_band_eV": null}, {"charges": "0/-1", "above_valence_band_eV": 1.17, "below_conduction_band_eV": 4.13, "kind": "hole localised at the defect"}], "formation_energy_with_fermi_level_at_valence_band_top_eV": {"+1": 1.25, "0": 1.71, "-1": 2.88}, "formation_energy_with_fermi_level_in_mid_gap_eV": 0.23, "growth_for_these_energies": {"favours_the_defect": "most", "chemical_potentials_from_elements_at_0_K_eV": {"Li": -2.42, "Sr": -4.85}, "in_equilibrium_with": ["the phases into which the crystal would decompose, in its place", "O₂ gas at 1000 K and 1 bar", "solid SrO from the Materials Project", "solid Li₂O from the Materials Project"]}, "unpaired_electrons": {"+1": 0, "0": 1, "-1": 0}, "capture_of_a_carrier": {"charge_before": 0, "captures": "electron", "zero_phonon_line_eV": 4.13, "relaxation_energy_eV": 1.14, "mean_phonon_energy_meV": 44, "huang_rhys_factor": 25.6, "classical_barrier_to_nonradiative_capture_eV": 1.97, "emission_peak_if_radiative_eV": 2.99, "emission_width_at_300_K_eV": 0.63}}, "ground_state": {"method": "r²SCAN", "program": "our DFT code", "energy_above_hull_meV_per_atom": 19, "magnetic_order": "none"}, "notes_on_the_results": {"notes": ["Aligned by the mean electrostatic potential, HSE06's valence-band top lies 0.74 eV below r²SCAN's, and its conduction-band bottom 0.24 eV above r²SCAN's, whose gap is 4.32 eV with the supercell's settings. Unless it is said below, a deep level stays put while those edges move, so its depth changes by that edge's shift.", "The level (+1/0) isn't settled, since if the localised hole comes out too deep, it comes out too near the valence band. The crossing (+1/−1) doesn't depend on that, and lies 0.82 eV above the valence-band top. At the level (0/−1) the hole is localised on a single O (one with 3 Sr and 1 Zr neighbours). Its energy is taken from the orbital that it empties, in the distorted cell with that orbital filled, since r²SCAN would spread it out, and moves with the valence-band top from r²SCAN to HSE06.", "At a charge of −1, it has 3 O at 2.00 to 2.23 Å, where Sr had 6 O at 2.54 to 2.57 Å (of which 3 O are now 3.04 to 3.35 Å away), and lies 0.7 Å off the site. At a charge of +1, it has 4 O at 1.96 to 2.37 Å, where Sr had 6 O at 2.54 to 2.57 Å (of which 2 O are now 3.14 to 3.47 Å away), and lies 0.8 Å off the site, and one O atom has moved 2.6 Å off its site, and two O have formed a bond of 1.50 Å. At a charge of 0 the defect has the localised hole. 67% of its orbital is on one O, with 22% on another O nearby. The first O's bond to Zr, of 2.09 Å, lengthens by 0.13 Å, and its 3 bonds to Sr, of 2.47 Å, lengthen by between 0.01 and 0.11 Å. Farther out, one Li at 3.34 Å moves most, by 0.64 Å.", "These energies put the crystal 19 meV per atom above its competing phases of other formulas, which is within the functional's error, so it is taken as level with them, which narrows the chemical potentials' range or fixes them.", "At a charge of 0 the defect can capture an electron from the conduction-band bottom, which frees 4.13 eV. The atoms then move, by 4.3 amu^½ Å in mass-weighted distance, and give 1.14 eV to phonons, so the emission peaks at 2.99 eV. Of that relaxation, 0.40 eV is the correction for the cell's size, mostly for the ions' polarisation beyond it. The motion and its forces are only those within the cell. By the forces that set off that motion, the phonons' mean energy is 44 meV, and so the Huang–Rhys factor is 26. That makes the band 0.53 eV wide at half its height in the cold, and 0.63 eV at 300 K. The two states' parabolas cross 2.0 eV up, which is the classical barrier to capture without light. Any error in HSE06's gap passes into these energies. Stiff modes rule the phonons' mean energy, so the Huang–Rhys factor is a lower bound. In our tests in GaN, this method's emission peaks were 0.15 to 0.9 eV too low.", "By this method a hole also traps itself in the perfect crystal, by 0.62 eV, so no more than the rest of its depth binds it to the defect.", "These numbers aren't settled, and are only for information. Counted from the valence-band top, the runs put the level (+1/0) at 0.46 eV.", "O₂ is taken as no richer than at 1000 K and 1 bar, and all else is at 0 K. With the Fermi level less than 2.42 eV below the conduction-band bottom its energy is below zero, so it would form until it had pushed the Fermi level back."]}, "run_times": {"this_property": ["Our DFT code, r²SCAN single point (15 atoms, 4×4×4 k-mesh): 7 s on 4 vCPUs (Intel Xeon 6975P-C).", "Our DFT code, HSE06 single point with band energies (15 atoms, 3×3×3 k-mesh, bands at 1 k-point): 19 s on 16 vCPUs (AMD EPYC).", "Our DFT code, r²SCAN single point with band energies (15 atoms, 4×4×4 k-mesh, bands at 4 k-points): 6 s on 4 vCPUs (Intel Xeon).", "Our DFT code, r²SCAN DFPT Γ-point phonons, permittivity and Born charges with their ground state (15 atoms, 4×4×4 k-mesh, further k-points of its own for the field's response): 73 s on 4 vCPUs (AMD EPYC 9R45).", "pydefect, finite-size charge corrections, 22 runs: 2 to 3 s each on 4 vCPUs, summing to 49 s.", "Its runs, timed or not, include those on the perfect crystal, and any on an element, but not those behind its hull of competing phases."]}}